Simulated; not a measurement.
{"subject": "Segregation of H to the coincidence interface of Mo(110) with bcc Ta(110)", "series": ["Guests at the coincidence interface of Mo(110) with bcc Ta(110), in which the guest changes", "H at the interfaces of Mo (bcc), in which the other material or the faces that meet changes"], "method": "Plane-wave PAW r²SCAN, at a cutoff of 510 eV, with no spin–orbit coupling, zero-point energy or entropy. The periodic cell has 87 sites and one guest for every 0.63 nm² of the interface, 8.2 Å from its images. Its size is fixed, and its second interface, whose atoms are held, is 13.6 Å away across the Mo. The learned potential PET-MAD proposed forms at the interface from 86 starts. r²SCAN relaxed 7 of those forms, mostly the likeliest to be lowest. The perfect crystal, in a cell of 128 sites, was searched likewise. The starts had the guest both on sites and in holes, and an atom that it replaces goes to the perfect crystal. The interface has more symmetry than the whole cell, so some of the forms that were relaxed may be near copies. Only the lowest of any that match is listed. A guest beside a vacancy wasn't tried, and a large one may lie lower there. Nor was it tried on the sites of the Ta or inside that, where it may lie lower. Relaxations ran to 0.015 eV/Å, looser than the program's default, on 6 k-points with a Gaussian smearing of 0.25 eV. Each energy is a single point on 38 k-points, at a smearing of 0.15 eV, with a search for lower electronic states, extrapolated to no smearing. In those the program solves a few k-points and interpolates to the rest, which isn't its default, and the search's trials take a coarser mesh. The other cells' meshes are about as dense. The other methods are such single points on r²SCAN's lowest structures, scaled to their own volume of Mo: PBEsol (480 eV, lengths × 0.9932) and RPBE (480 eV, lengths × 1.008). Neighbours are an element's atoms up to 1.25 times as far as its nearest. A segregation energy is a form's energy less that of the guest's lowest form in the perfect crystal, so a negative one means that the interface binds it. Whether the guest would dissolve or precipitate isn't tested.", "known_errors": "In our tests on 6 cases at interfaces, twice the area moved the lowest segregation energy by 0.04 eV on average (8% of the mean size, and at most 0.11 eV), and the change in the work of separation by 0.07 eV on average (8% of the mean size, and at most 0.18 eV). Harder searches on other potentials found a form over 0.05 eV lower, in the bulk or at the interface, in none of 20 random cases, and on the faces in 4 of 20. None of those tests had a compound wire or SiO2. ", "lab_check": "Too few measurements could be compared to pass or fail our segregation energies at interfaces. Against the only one, a loosely measured enthalpy at Al's interface with Al₂O₃, r²SCAN bound the guest too weakly, by 57% of the measured size.", "clean_interface": {"method": "r²SCAN", "surface_cells_of_wire_and_partner": [9, 8], "angle_between_their_shortest_lattice_vectors_deg": 19.5, "wire_strain_percent": 0, "partner_principal_strains_percent": [1.1, 1.1], "wire_thickness_A": 13.6, "partner_thickness_A": 9.3, "wire_atoms_in_a_full_layer": 9, "wire_atoms_added_at_the_interface": 1, "wires_outer_layers": [{"atoms": 1, "spacing_from_the_partners_first_layer_A": 0.08}, {"atoms": 9, "spacing_from_the_partners_first_layer_A": 2.32}], "pairs_across_the_interface": {"Mo-Ta": {"shortest_A": 2.66, "within_3.89_A": {"pairs_per_nm2": 64.9, "mean_A": 3.0}}}, "work_of_separation_J_m2": 5.29, "parted_face": "The faces keep the interface's own arrangement or number of atoms, so they aren't both perfect.", "work_of_adhesion_against_a_perfect_face_J_m2": 5.01, "work_of_parting_one_layer_within_the_wire_J_m2": 6.02, "found_by": "learned potentials' searches over translations and the number of the wire's atoms, with the lowest forms relaxed in r²SCAN. The orientation and termination were chosen, and the interface was kept sharp."}, "doubts": ["Some of these results are doubtful; see the notes after them."], "in_the_perfect_crystal": [{"form": "interstitial", "r²SCAN": {"nearest_site_of_the_clean_cell_A": 1.76, "guest_to_neighbours_A": {"Mo": [1.83, 1.83, 1.83, 1.83]}, "guest_Voronoi_volume_A3": 8.8, "largest_move_of_the_host_A": 0.07, "guest_Bader_charge_e": -0.56}}], "at_the_interface": [{"form": "interstitial, 1.9 Å from the plane, towards the Ta", "r²SCAN": {"nearest_site_of_the_clean_cell_A": 1.79, "guest_to_neighbours_A": {"Ta": [1.88, 1.88, 1.92, 1.93]}, "guest_Voronoi_volume_A3": 10.0, "largest_move_of_the_host_A": 0.08, "guest_Bader_charge_e": -0.69, "segregation_energy_eV": -0.72}}, {"form": "interstitial, 0.5 Å from the plane, towards the Ta", "r²SCAN": {"nearest_site_of_the_clean_cell_A": 1.76, "guest_to_neighbours_A": {"Mo": [1.82], "Ta": [1.87, 1.87, 1.94]}, "guest_Voronoi_volume_A3": 9.4, "largest_move_of_the_host_A": 0.1, "guest_Bader_charge_e": -0.66, "segregation_energy_eV": -0.44}}, {"form": "interstitial, 0.4 Å from the plane, towards the Ta", "r²SCAN": {"nearest_site_of_the_clean_cell_A": 1.76, "guest_to_neighbours_A": {"Mo": [1.83], "Ta": [1.87, 1.88, 1.88]}, "guest_Voronoi_volume_A3": 9.3, "largest_move_of_the_host_A": 0.11, "guest_Bader_charge_e": -0.67, "segregation_energy_eV": -0.43}}], "lowest_form": {"segregation_energy_eV": {"r²SCAN": -0.72, "PBEsol": -0.66, "RPBE": -0.63}, "agreement": "The methods agree on the sign. In r²SCAN, PBEsol and RPBE the interface binds the guest. They span 0.09 eV, or 12% of the largest."}, "cohesion": {"method": "The cell is parted between its two materials by 13 Å of vacuum, with a dipole correction, and relaxed. The change in the work of separation is the guest's energy on the faces less that in its lowest form at the interface (Rice and Wang's measure), so a positive one strengthens it and a negative one embrittles it. This is ideal brittle parting, with no plasticity, and it matters only as far as the guest gathers there. r²SCAN relaxed 3 of the potential's forms on the faces. Places that would also send a loosely bound Mo atom of the face to the perfect crystal aren't counted. The two materials stay joined at the cell's second interface.", "lab_check": "This sort missed its lab check, of the sign of a guest's effect on adhesion. With the guest in the lowest form that counted on either face, r²SCAN (in some cases r²SCAN+rVV10) had the right sign in 12 of 13 cases where it lowers a measured adhesion, and in 6 of 11 where it raises one (3 of 11 before we found values on oxides' faces unsound, and stopped counting them). With the guest kept on the wire's face those were 9 of 13 and 9 of 11. Most of the measurements are loose, and a bare face can be far more reactive than a real one.", "with_the_guest_on_the_face_of_the_wire": {"form": "added, 0.7 Å beneath the outermost plane of the face of Mo, which is only of adatoms, though open to the vacuum", "r²SCAN": {"guest_to_neighbours_A": {"Mo": [1.94, 2.01, 2.01]}, "largest_move_of_the_host_A": 0.04, "guest_Bader_charge_e": -0.5, "change_in_work_function_eV": -0.01, "segregation_energy_eV": -1.36}, "change_in_work_of_separation_eV_per_guest": {"r²SCAN": -0.64, "PBEsol": -0.67, "RPBE": -0.66}, "at_this_coverage": {"r²SCAN": {"J_m2": -0.16, "percent_of_the_clean_work": -3.1}}, "agreement": "The methods agree on the sign. In r²SCAN, PBEsol and RPBE it lowers the work of this parting, which isn't the easiest. They span 0.03 eV, or 4% of the largest."}, "with_the_guest_on_the_face_of_the_other_material": {"form": "added, 1.0 Å beyond the outermost plane of the face of Ta", "r²SCAN": {"guest_to_neighbours_A": {"Ta": [2.0, 2.05, 2.06]}, "largest_move_of_the_host_A": 0.07, "guest_Bader_charge_e": -0.63, "change_in_work_function_eV": -0.04, "segregation_energy_eV": -1.75}, "change_in_work_of_separation_eV_per_guest": {"r²SCAN": -1.03, "PBEsol": -0.95, "RPBE": -0.99}, "at_this_coverage": {"r²SCAN": {"J_m2": -0.26, "percent_of_the_clean_work": -4.9}}, "agreement": "The methods agree on the sign. In r²SCAN, PBEsol and RPBE it lowers the work of separation of the interface. They span 0.08 eV, or 8% of the largest."}}, "structure": {"about": "The lowest form at the interface, relaxed in r²SCAN, in Å, from the guest outwards. The interface is normal to z.", "cell": [[8.186, 0.0, 0.0], [-2.729, 7.718, 0.0], [-0.627, 1.257, 22.919]], "atoms": "H 0.00 0.00 0.00; Ta -0.16 0.68 1.74; Ta 1.38 -0.98 -0.83; Ta -1.38 -1.09 -0.76; Ta 0.54 1.64 -0.86; Ta 0.07 -2.21 1.67; Ta -2.18 1.52 -0.79; Mo -0.43 0.25 -3.15; Ta -2.90 -0.12 1.66; Ta 2.71 -1.22 1.71; Ta 2.51 1.76 1.73; Ta 3.31 1.48 -0.84; Ta -0.56 -3.63 -0.80; Mo 2.30 0.25 -3.13; Mo 0.45 -2.32 -3.13; Ta 0.04 3.54 1.73; Ta 1.28 -0.23 3.99; Ta 2.20 -3.54 -0.83; Ta -2.83 2.71 1.72; Ta -2.68 -2.97 1.62; Ta 4.14 -1.17 -0.82; Ta -1.43 -1.18 3.97; Mo -1.35 2.83 -3.13; Mo 1.39 2.83 -3.12; Mo -3.14 0.23 -3.13; Mo -2.26 -2.33 -3.14; Ta -1.48 1.72 4.01; Ta 1.29 2.67 3.96; Mo 3.20 -2.32 -3.14; Ta 1.33 -3.11 3.99; Mo 0.48 1.54 -5.35; Mo -1.34 -1.03 -5.36; Mo 1.39 -1.03 -5.34; Ta -4.20 0.75 3.98; Mo -4.06 2.82 -3.13; Mo -2.25 1.54 -5.34; Ta 4.06 -2.14 3.96; Mo 4.95 -3.71 -0.87; Ta -0.20 0.84 6.25; Mo 3.21 1.54 -5.34; Mo -0.43 -3.60 -5.34; Ta -0.02 -2.04 6.27; Ta -4.14 3.65 3.96; Mo 4.12 -1.03 -5.34; Mo 2.30 -3.61 -5.34; Ta -2.86 -0.32 6.27; Ta 2.65 -1.18 6.30; Ta 2.57 1.62 6.27; Ta 0.01 3.73 6.27; Ta -2.80 2.68 6.26; Ta -2.68 -3.20 6.25; Mo -0.43 0.26 -7.56; Mo 2.30 0.26 -7.57; Mo 0.48 -2.31 -7.57; Mo 5.03 -3.60 -5.34; Mo -1.34 2.83 -7.56; Mo 1.39 2.83 -7.57; Mo -3.16 0.26 -7.57; Mo -2.24 -2.31 -7.56; Mo 3.21 -2.31 -7.57; Mo 0.84 0.18 8.62; Mo -1.89 0.25 8.70; Mo -4.07 2.83 -7.57; Mo -1.12 -2.35 8.70; Mo -0.13 2.74 8.70; Mo 1.65 -2.37 8.67; Mo 3.52 0.27 8.67; Mo 2.57 2.88 8.70; Mo -2.88 2.82 8.84; Mo 4.33 -2.29 8.62; Mo 0.48 1.55 -9.80; Mo -1.34 -1.03 -9.80; Mo 1.40 -1.03 -9.79; Mo -2.24 1.55 -9.80; Mo 3.21 1.54 -9.80; Mo -0.42 -3.59 -9.80; Mo 4.12 -1.03 -9.79; Mo 2.30 -3.60 -9.79; Mo -0.13 -1.06 10.91; Mo -1.01 1.49 10.90; Mo 1.69 1.52 10.91; Mo 2.59 -1.05 10.89; Mo -2.88 -1.04 10.92; Mo 5.02 -3.60 -9.79; Mo -3.78 1.52 10.91; Mo 0.76 4.10 10.92; Mo -1.96 4.09 10.91; Mo -4.73 4.12 10.91"}, "notes_on_the_results": {"doubts": ["One added Mo atom has entered the first layer of Ta, so this interface isn't quite sharp, and further mixing wasn't tried.", "In its lowest form at the interface the guest has slipped into or just under the first layer of the Ta, and deeper places there may be lower still."]}, "run_times": ["relaxations with the learned potential PET-MAD, which propose the guest's sites, 4 runs (87 to 128 atoms): 63 to 116 s each on 16 vCPUs (AMD EPYC, Intel Xeon).", "r²SCAN relaxation, 18 runs (86 to 129 atoms): 151 to 2,358 s each on 8 vCPUs (AMD EPYC, Intel Xeon).", "r²SCAN single point, with a search for lower electronic states, in the DFT code, 3 runs (87 to 129 atoms): 35 to 59 s each on one H200.", "PBEsol stresses of the perfect crystal, for its lattice, in the DFT code (1 atoms): 5 s on 16 vCPUs (AMD EPYC).", "PBEsol single point, with a search for lower electronic states, in the DFT code, 2 runs (87 to 129 atoms): 26 s each on one H200.", "PBEsol single point, with a search for lower electronic states, in the DFT code, 3 runs (88 to 128 atoms): 269 to 875 s each on 16 vCPUs (AMD EPYC, Intel Xeon).", "RPBE stresses of the perfect crystal, for its lattice, in the DFT code (1 atoms): 4 s on 16 vCPUs (AMD EPYC).", "RPBE single point, with a search for lower electronic states, in the DFT code, 2 runs (87 to 129 atoms): 21 to 28 s each on one H200.", "RPBE single point, with a search for lower electronic states, in the DFT code, 3 runs (88 to 128 atoms): 164 to 847 s each on 16 vCPUs (AMD EPYC, Intel Xeon).", "r²SCAN single point, with a search for lower electronic states, in the DFT code, 7 runs (87 to 88 atoms): 800 to 2,872 s each on 8 vCPUs (AMD EPYC, Intel Xeon).", "PBEsol single point, with a search for lower electronic states, in the DFT code, 2 runs (87 to 88 atoms): 630 to 859 s each on 8 vCPUs (Intel Xeon).", "RPBE single point, with a search for lower electronic states, in the DFT code, 2 runs (87 to 88 atoms): 712 to 840 s each on 8 vCPUs (AMD EPYC, Intel Xeon).", "r²SCAN single point, with a search for lower electronic states, in the DFT code, 2 runs (88 atoms): 1,004 to 1,141 s each on 16 vCPUs (AMD EPYC)."]}